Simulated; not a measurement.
{"what": "the N 1s, Si 2p and O 1s XPS lines at a defect", "defect": "a dangling bond on Si, backed by three Si (a centre of the Pb family)", "passivant": "N in place of the Si", "place": "0.9 Å into the Si from interface 1, Si(001) under SiO₂", "stack": "SiO₂ on Si(001) (model 3)", "series": ["XPS lines: one dangling bond's passivants (at H106, a dangling bond on Si, backed by three Si (a centre of the Pb family)) in a stack of SiO₂ on Si(001) (model 3), by the passivant"], "model": "The clean cell has 208 atoms and is 10.9 × 10.9 Å in the plane. It repeats 18 Å of Si and 12 Å of amorphous SiO₂, with no vacuum. In the plane the Si has r²SCAN's lattice constant (a = 5.444 Å). The film is one small, fully bonded network of about 2.2 g/cm³, which stands in for the glass. The channel's atoms with one, two and three bonds to O number 2, 5 and 2 at interface 1, and 2, 5 and 0 at interface 2. The cell is one of 48 networks that were annealed by switching bonds under a model of springs, with six H atoms on chosen sorts of site. The learned potential PET-MAD relaxed the lowest, and r²SCAN chose among eight for a low energy, a clean gap, a small field in the channel and a usual density. The cell was aged until 47 anneals and pushes with PET-MAD proposed nothing that r²SCAN put 0.01 eV lower. r²SCAN then relaxed its atoms and its period. A real interface has many local structures, and this is only one. The disorder of so small a cell leaves a built-in field of about 0.5 V/nm in the film, in HSE06, which shifts its levels with depth.", "method": "XPS binding energies by ΔSCF in VASP 6.6.1, with plane waves to 420 eV and PAW potentials, in the screened hybrid HSE06, the meta-GGA r²SCAN and the GGA PBEsol, each self-consistent. A binding energy is the total energy with one core electron taken from one atom, less the ground state's, with the atoms held. The valence electrons relax about the hole. The hole is spherical and has no spin, and the other core electrons are frozen, so there are no multiplets, spin–orbit splittings, satellites or widths. The structures were relaxed beforehand in our DFT code's HSE06. The runs have the one k-point (¼, ¼, ¼). The electron leaves the cell, and the hole's periodic images are removed by this study's own solution of Komsa and Pasquarello's model, with the layers' calculated optical permittivities. That leaves a lone hole at its nearest interface, with the thick layer on each side going on for ever, and with any layer of under 8.5 Å between them as it is. No layer has free carriers. The defect has the lowest form that a search found near its site, from starts that were built by rule or proposed by learned potentials. It's named as it was built, and its bonds show what it became. Only a few of the added and near atoms have a hole. Most near ones were picked for a bond to an added atom or for the largest change of their potential in our DFT code, so they aren't typical. Each charge has the spin that a search for lower electronic states found in our DFT code, and keeps it with the hole. Of the charges that stayed at the defect, those given are up to three that HSE06 has lowest as the Fermi level crosses the gap of Si, with the one at its top, and the neutral one of a bare O vacancy. None under −4 was tried, and those over +4 only for some impurities and added protons. The defect's own images are removed by that model too, with static permittivities, and its cell is lined up with the clean stack at the far atoms. The PAW files are H, N, O and Si_GW. VASP's warning from BRMIX comes once, as a charged cell's run starts from neutral atoms' densities, and is harmless there. Where mixing didn't settle, a run went on by direct minimisation, and any error from FEXCP is that first try's.", "known_errors": "Against measurements, this study's HSE06 values (r²SCAN's at metals) were off on average by 0.32 eV (28.4%) in 55 shifts of atoms at interfaces or defects (with the right sign in 50 of the 51 of 0.3 eV or more), 0.33 eV (12.1%) in 16 shifts between layers (with the right sign in 16 of the 16 of 0.3 eV or more) and 0.42 eV (42% of a typical shift of 1 eV) in 38 lines counted from another element's or from a metal's Fermi level. Our marks are 25% with nine right signs in ten for each of the first two groups, and 0.5 eV for the third. By those, the first misses. Without GeO₂'s values, whose miss led us to change Ge's PAW file, the first group was 0.29 eV (26.6%) off, and the first misses. 49 more measured values have no calculated one. A measured peak's assignment to a bonding is itself often inferred, and some were measured on another shell, as Ga's and Ge's 3d. Of the shifts in the first two groups, Si's 36 were 0.20 eV (10.8%) off; O's 12 were 0.50 eV (32.1%) off. As a test of the frozen core, HSE06's shifts between gas molecules were set against all-electron ΔSCF in PySCF: N 1s was, on average over 5 shifts, 0.07 eV (2%) off; Si 2p was, on average over 5 shifts, 0.26 eV (12%) too large; O 1s was, on average over 15 shifts, 0.02 eV (1%) off. In r²SCAN, a cell of twice the area moved six shifts in three clean stacks by up to 0.04 eV (4% of a shift of 1 eV), and a 4 × 4 mesh of k-points by up to 0.01. A shift between two layers includes this model's interface dipole. Its error can only be judged from the band offsets, which have the functional's own error too. In our DFT code's HSE06 its barrier for holes from Si into amorphous SiO₂, as a mean over its interfaces, is 0.69 eV (15%) under the median of 4 laboratories' measurements. Over this study's defects the size checks average 0.02, 0.03 and 0.07 eV at charges 0, ±1 and ±2 (about 9, 3 and 6% of the initial-state changes), though far-reaching forms have none. At ±3 and ±4, where few have one, the correction for the defect's images averages 0.4 eV (25%). No higher charge has one, so those are the least sure. ", "conventions": "A shift is positive where the binding energy is higher, and counts from a layer's mean line in the clean stack: Si 2p from that of the Si and O 1s from that of the amorphous SiO₂. A mean line is that of the layer's regular inner atoms, with their mean initial state and the mean screening of up to three of them. A shift's initial-state part is that of the core's Kohn–Sham level in the ground state, and its final-state part is the rest, which comes from how the hole is screened. Each binding energy is calculated as a difference from the same line in a gas, and put on an absolute scale by the measured N 1s at 405.56 eV in NH₃ (as given in Huang, J. Chem. Theory Comput., 20, 7990, 2024), Si 2p at 107.3 eV in SiH₄ (as given in Ozaki, arXiv:1607.05544, 2016) and O 1s at 539.9 eV in H₂O (as given in Huang, J. Chem. Theory Comput., 20, 7990, 2024). A shift uses no measured value. The valence edge of Si is its bulk's, at the layer's middle in the clean stack, in each functional's own bands, and a crystal's includes spin–orbit coupling. Its distance from this cell's last filled level is our DFT code's, with r²SCAN's for PBEsol. A measurement from the Fermi level is higher by that level's height over the edge. An IAO charge is an atom's charge in our DFT code's intrinsic atomic orbitals, in HSE06, without the hole. Atoms keep their numbers in the clean stack. A depth counts from the plane that divides two layers, which an interface's own atoms can lie on either side of. Both interfaces are Si(001) under SiO₂. Added atoms follow the last. A change is an atom's binding energy with the defect, less its own in the clean stack. Places in Å count from the defect's centre, with z across the layers.", "mean_lines_of_the_clean_stack": [{"line": "Si 2p", "layer": "Si", "inner_atoms": 72, "of_which_a_hole_counts_in_the_mean": 1, "shift_eV": "the zero", "Si 2p binding energy from the valence edge of Si, eV": {"HSE06": 99.15, "r²SCAN": 99.28, "PBEsol": 99.6}, "standard_deviation_of_their_initial_state_shifts_in_PBEsol_eV": 0.08, "slope_of_the_layer's_initial_state_shifts_along_z_in_PBEsol_eV_per_nm": -0.02, "part of the line that is screening by the other layers, in the continuum model, eV": 0.02}, {"line": "Si 2p", "layer": "amorphous SiO₂", "inner_atoms": 17, "of_which_a_hole_counts_in_the_mean": 3, "shift_eV": {"HSE06": 4.18, "r²SCAN": 4.29, "PBEsol": 3.9}, "Si 2p binding energy from the valence edge of Si, eV": {"HSE06": 103.33, "r²SCAN": 103.57, "PBEsol": 103.5}, "standard_deviation_of_their_initial_state_shifts_in_PBEsol_eV": 0.23, "slope_of_the_layer's_initial_state_shifts_along_z_in_PBEsol_eV_per_nm": 0.71, "part of the line that is screening by the other layers, in the continuum model, eV": -0.23}, {"line": "O 1s", "layer": "amorphous SiO₂", "inner_atoms": 27, "of_which_a_hole_counts_in_the_mean": 3, "shift_eV": "the zero", "O 1s binding energy from the valence edge of Si, eV": {"HSE06": 532.31, "r²SCAN": 532.62, "PBEsol": 532.79}, "standard_deviation_of_their_initial_state_shifts_in_PBEsol_eV": 0.16, "slope_of_the_layer's_initial_state_shifts_along_z_in_PBEsol_eV_per_nm": 0.71, "part of the line that is screening by the other layers, in the continuum model, eV": -0.23}], "the_same_atoms_in_the_clean_stack": [{"atom": "Si92", "place": "2.3 Å into the Si from interface 1", "bonds_angstrom": {"Si100": 2.325, "Si83": 2.333, "Si84": 2.349, "Si99": 2.35}, "iao_charge": -0.11, "Si 2p shift, eV": {"HSE06": -0.16, "r²SCAN": -0.16, "PBEsol": -0.16}, "parts_of_PBEsol's_shift_eV": {"initial_state": -0.27, "final_state": 0.11}}, {"atom": "O174", "place": "1.5 Å into the amorphous SiO₂ from interface 1", "bonds_angstrom": {"Si135": 1.625, "Si105": 1.654}, "bond_angles_degrees": [132], "iao_charge": -0.91, "O 1s shift, eV": {"HSE06": -0.81, "r²SCAN": -0.82, "PBEsol": -0.83}, "parts_of_PBEsol's_shift_eV": {"initial_state": 0.0, "final_state": -0.83}}], "with_the_defect": [{"charge": "0", "net_spin_moment_mu_B": 0, "Fermi levels at which our DFT code's HSE06 has it lowest of the charges that stayed at the defect, in eV over the valence edge of Si where that layer comes nearest, in a gap of 1.13 eV": [0.0, 1.13], "place": "1.1 Å into the Si from interface 1", "new_bonds_angstrom": {"Si92–N209": 1.82, "Si93–N209": 1.85, "Si105–N209": 1.76}, "atoms_with_a_hole": [{"atom": "N209", "which": "added", "place": "1.1 Å into the Si from interface 1", "bonds_angstrom": {"Si105": 1.761, "Si92": 1.819, "Si93": 1.848}, "bond_angles_degrees": [111, 121, 122], "iao_charge": -1.01, "N 1s binding energy from the valence edge of Si, eV": {"HSE06": 397.18, "r²SCAN": 397.37, "PBEsol": 397.64}}, {"atom": "Si92", "which": "bonded to the added N", "place": "2.0 Å into the Si from interface 1", "bonds_angstrom": {"N209": 1.819, "Si84": 2.371, "Si83": 2.405, "Si99": 2.422}, "iao_charge": 0.35, "Si 2p shift, eV": {"HSE06": 0.82, "r²SCAN": 0.81, "PBEsol": 0.72}, "parts_of_PBEsol's_shift_eV": {"initial_state": 0.55, "final_state": 0.17}, "change_eV": {"HSE06": 0.98, "r²SCAN": 0.97, "PBEsol": 0.87}, "parts_of_PBEsol's_change_eV": {"initial_state": 0.82, "final_state": 0.05}}, {"atom": "O174", "which": "2.7 Å from the defect's centre", "place": "1.2 Å into the amorphous SiO₂ from interface 1", "bonds_angstrom": {"Si135": 1.633, "Si105": 1.647}, "bond_angles_degrees": [135], "iao_charge": -0.91, "O 1s shift, eV": {"HSE06": -0.61, "r²SCAN": -0.62, "PBEsol": -0.63}, "parts_of_PBEsol's_shift_eV": {"initial_state": 0.13, "final_state": -0.76}, "change_eV": {"HSE06": 0.2, "r²SCAN": 0.2, "PBEsol": 0.2}, "parts_of_PBEsol's_change_eV": {"initial_state": 0.14, "final_state": 0.06}}], "near_atoms_angstrom": {"N209": [0.0, 0.0, 0.0], "Si105": [0.83, -0.65, 1.41], "Si92": [-1.23, -1.0, -0.9], "Si93": [1.03, 1.29, -0.84], "O174": [1.3, 0.67, 2.28], "O200": [0.04, -1.57, 2.54], "Si103": [2.49, -2.17, 0.64], "Si84": [-0.08, -2.44, -2.38], "Si87": [2.5, 0.16, -2.35], "Si82": [-0.21, 2.86, -2.14], "Si99": [-2.47, -2.68, 0.33], "Si83": [-2.82, 0.09, -2.34], "Si101": [2.79, 2.59, 0.33], "Si95": [1.41, -3.59, -0.97], "O208": [-1.34, -3.75, 0.82], "O107": [-3.31, 2.44, -0.49], "Si79": [1.22, -1.15, -3.8]}, "PBEsol's initial-state changes of the near atoms' lines, with no hole, eV": {"Si105 2p": 0.51, "Si92 2p": 0.82, "Si93 2p": 0.79, "O174 1s": 0.14, "O200 1s": 0.16, "Si103 2p": 0.03, "Si84 2p": -0.13, "Si87 2p": -0.12, "Si82 2p": 0.05, "Si99 2p": 0.16, "Si83 2p": 0.09, "Si101 2p": 0.18, "Si95 2p": -0.08, "O208 1s": -0.06, "O107 1s": -0.05, "Si79 2p": -0.06}}], "agreement_of_the_functionals_on_the_changes": {"margin": 0.1, "all methods": {"on_each_atom's_sign": {"agree": 2, "disagree": 0}, "on_each_pair's_order": {"agree": 1, "disagree": 0}}, "r²SCAN against HSE06": {"on_each_atom's_sign": {"agree": 2, "disagree": 0}, "on_each_pair's_order": {"agree": 1, "disagree": 0}, "mean_difference": -0.005, "mean_absolute_difference_as_percent_of_the_mean_size": 0.8, "mean_absolute_difference_in_changes_between_atoms_as_percent_of_their_mean_size": 1.3}, "PBEsol against HSE06": {"on_each_atom's_sign": {"agree": 2, "disagree": 0}, "on_each_pair's_order": {"agree": 1, "disagree": 0}, "mean_difference": -0.055, "mean_absolute_difference_as_percent_of_the_mean_size": 9.3, "mean_absolute_difference_in_changes_between_atoms_as_percent_of_their_mean_size": 14.1}}, "median minutes for one hole on 32 CPUs, with each functional starting from the last one's orbitals": {"PBEsol": 2.3, "r²SCAN": 3.2, "HSE06": 11.4}, "run_times": ["single points of the ground state in VASP, in PBEsol, then r²SCAN, then HSE06, 2 runs (207 to 208 atoms): 1,495 to 1,738 s each on 32 vCPUs (AMD EPYC).", "single points with a core hole in VASP, in PBEsol, then r²SCAN, then HSE06, 12 runs (207 to 208 atoms): 716 to 1,261 s each on 32 vCPUs (AMD EPYC, Intel Xeon)."]}